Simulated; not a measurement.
{"formula": "CsIn3Br8", "space_group": "P-3m1", "property": "effective masses", "method": {"name": "r²SCAN+rVV10 without spin–orbit coupling or phonons, as the bare bands' conductivity masses, averaged over each edge's carriers at 300 K", "program": "The DFT code and BoltzTraP2 26.3.1", "known_error": "We have no test on bands as narrow as its holes', whose masses depend strongly on the functional, and whose real carriers often hop as small polarons, while in our tests the electrons' masses of 12 semiconductors were 8% off HSE06's."}, "notes": ["A carrier's mass is the harmonic mean over directions.", "The distance to the next band is the least at one k-point, among the states within 0.1 eV of the edge.", "Spin–orbit coupling on its heavy atoms can change the masses markedly.", "The remaining notes are on the crystal's structure and ground state.", "The gap of a halide in r²SCAN+rVV10 is typically 25 to 35% too narrow, by our tests."], "values": {"electron_mass_mₑ": 0.43, "electron_masses_by_direction_mₑ": {"in the ab plane": 0.32, "along c": 1.6}, "electron_density_of_states_mass_mₑ": 0.51, "effective_density_of_conduction_states_at_300_K_per_cm3": 9.2e+18, "conduction_bottom_at": "A", "distance_to_the_next_conduction_band_eV": 1.26, "hole_mass_mₑ": 3.5, "hole_masses_by_direction_mₑ": {"in the ab plane": 2.8, "along c": 6.9}, "hole_density_of_states_mass_mₑ": 4.6, "effective_density_of_valence_states_at_300_K_per_cm3": 2.4e+20, "valence_top_at": "K", "distance_to_the_next_valence_band_eV": 0.76}, "structure": {"cell": {"a": 7.894, "c": 10.451}, "sites": [["Cs", "1a", 0, 0, 0], ["In", "1b", 0, 0, 0.5], ["In", "2d", "1/3", "2/3", 0.1897], ["Br", "2d", "1/3", "2/3", 0.9504], ["Br", "6i", 0.1613, 0.8387, 0.2781]], "relaxed_in": "r²SCAN+rVV10", "starting_structure": "a calculated one from the Alexandria database"}, "ground_state": {"method": "r²SCAN+rVV10", "program": "dft", "energy_above_hull_meV_per_atom": 106, "magnetic_order": "none"}, "run_times": {"this_property": ["r²SCAN+rVV10 single point with band energies, 2 runs (12 atoms, 18 k-points): 16 s (bands at 9 k-points) and 18 s (bands at 19 k-points) on 4 vCPUs (Intel Xeon).", "r²SCAN+rVV10 single point with band energies, 4 runs (12 atoms, 18 k-points): from 14 s (bands at 66 k-points) to 38 s (bands at 320 k-points) on 16 vCPUs (Intel Xeon), summing to 1.8 min.", "BoltzTraP2, band interpolation and Boltzmann transport (12 atoms, 2 bands, 173 irreducible k-points): 4 s on 4 vCPUs (AMD EPYC).", "Together these used 31 vCPU-minutes."]}}